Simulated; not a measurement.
{"formula": "CaIn2PaTe4", "space_group": "P2/m", "property": "relaxed structure and formation energy", "method": {"name": "r²SCAN+rVV10", "program": "dft", "known_error": "On compounds of Pa to Cm in our tests, with or without rVV10, it missed over 50 measured formation enthalpies by 0.07 to 0.08 eV per atom and 147 volumes by 2.2% on average. Its competing phases and elements may have used any of our builds. Put on one zero, their energies agreed within 0.13 meV per atom in nine of ten, but about one magnetic run in fifty ended in another state."}, "notes": ["A learned potential took the relaxation's first steps, and DFT finished it. No distortion of lower symmetry was looked for, except any that an order of spins or orbitals brings, so the crystal may be unstable against one.", "In our tests the cohesive energies of Th to Cm missed by up to 1 eV per atom.", "A label such as In1 counts that element's sites, in the structure's order.", "A partly filled 5f shell has several states in r²SCAN, and a calculation can end in one that is up to 0.1 eV per atom above the lowest, with another gap and another ranking of the magnetic orders.", "The moments on protactinium are the spins alone, without the orbital moment, which opposes the spin and is usually as large or larger. The real moments on protactinium, and their order, may be quite different, or they may vanish.", "Protactinium has no stable isotope, so this crystal is radioactive.", "r²SCAN+rVV10 can choose the wrong magnetic order, or give one to a crystal that really has none."], "caution": "Some of these results are doubtful; see the notes after them.", "values": {"formation_energy_eV_per_atom": -0.917, "cohesive_energy_eV_per_atom": 3.97, "band_gap_eV": 0.38, "gap_is_direct": false, "least_direct_gap_eV": 0.68, "density_g_per_cm3": 6.09, "volume_Å3_per_atom": 34.47, "magnetic_order": "antiferromagnetic", "kind_of_order_is_decided_in_this_method": true, "net_moment_μB_per_formula_unit": 0.0, "dimensions_of_bonding": 3, "is_polar": false, "nearest_neighbours_Å": {"Pa–Te": 3.06, "Ca–Te": 3.18, "In–Te": 3.33}, "neighbours": {"Ca": "6 Te at 3.18 Å [CaTe₆ octahedron]", "In1": "6 Te (4 at 3.42 and 2 at 3.45 Å) [InTe₆ octahedron, angles 82 to 98°]", "In2": "6 Te (2 at 3.33 and 4 at 3.37 Å) [InTe₆ octahedron, angles 80 to 100°]", "Pa": "6 Te (2 at 3.06 and 4 at 3.12 Å) [PaTe₆ octahedron]", "Te1": "2 Pa at 3.12 Å, 1 Ca at 3.18 Å and 3 In (1 at 3.33 and 2 at 3.42 Å)", "Te2": "1 Pa at 3.06 Å, 2 Ca at 3.18 Å and 3 In (2 at 3.37 and 1 at 3.45 Å)"}}, "structure": {"cell": {"a": 7.664, "b": 4.476, "c": 8.439, "beta": 107.73}, "sites": [["Ca", "1a", 0, 0, 0], ["In", "1f", 0, 0.5, 0.5], ["In", "1g", 0.5, 0, 0.5], ["Pa", "1e", 0.5, 0.5, 0], ["Te", "2m", 0.2664, 0, 0.7749], ["Te", "2n", 0.2521, 0.5, 0.224]], "relaxed_in": "r²SCAN+rVV10", "before_relaxation": {"source": "a calculated one from the Alexandria database", "space_group": "P2/m", "cell": {"a": 7.736, "b": 4.451, "c": 8.537, "beta": 107.31}, "sites": [["Ca", "1a", 0, 0, 0], ["In", "1f", 0, 0.5, 0.5], ["In", "1g", 0.5, 0, 0.5], ["Pa", "1e", 0.5, 0.5, 0], ["Te", "2m", 0.27, 0, 0.7782], ["Te", "2n", 0.2537, 0.5, 0.2213]]}}, "notes_on_the_results": {"notes": ["Through its 6 Te, Ca shares edges with 2 Ca, 6 In and 4 Pa, and corners with 6 In. Through its 6 Te, In1 shares edges with 4 Ca, 6 In and 2 Pa, and corners with 6 Pa. Through its 6 Te, In2 shares edges with 2 Ca, 6 In and 4 Pa, and corners with 6 Ca. Through its 6 Te, Pa shares edges with 4 Ca, 6 In and 2 Pa, and corners with 6 In.", "The formation energy is relative to fcc Ca, fcc In, tetragonal Pa and trigonal Te.", "No energy above the hull was calculated in this method.", "Its gap is called direct or indirect in the zone of the magnetic cell, which is twice as large as the crystal's primitive cell and folds its bands. Spin–orbit coupling, which is left out, splits the 5f bands of protactinium, and may change the band gap markedly.", "In r²SCAN+rVV10, a gap as narrow as this crystal's is often half the real one, or less.", "The f electrons can settle in several states here, and a plain start needn't reach the lowest. So after a first relaxation and search of the magnetic orders, the DFT code searched for it, on coarse settings and with no symmetry imposed. The r²SCAN+rVV10 structure and order were then found again, starting from that search's orbitals. A lower state may still exist, as in a larger cell. Each search of the orbitals was also tried with a negligible U, of 10⁻⁶ eV, which can change where it ends. The crystal isn't compared with competing phases, since their orbitals weren't searched in that way. The ground state wasn't run with spin–orbit coupling, since such a run can't be started from chosen orbitals here."]}, "run_times": {"relaxation_and_ground_state": ["The learned potential PET-MAD, first guess at the structure, which DFT may not use (8 atoms): 7 s on 4 vCPUs (AMD EPYC).", "r²SCAN+rVV10 single point, 2 runs (8 atoms): 17 s (36 k-points, spin-polarised) and 23 s (168 k-points, light settings) on 4 vCPUs (Intel Xeon).", "r²SCAN+rVV10 single point, 15 runs (spin-polarised, light settings): from 6 s (8 atoms, 192 k-points) to 45 s (32 atoms, 48 k-points) on 16 vCPUs, summing to 4.2 min.", "r²SCAN+rVV10 relaxation, 4 runs (spin-polarised): from 19 s (8 atoms, 336 k-points, 4 steps) to 50 s (16 atoms, 168 k-points, 2 steps) on 16 vCPUs, summing to 2.3 min.", "r²SCAN+rVV10 search for the lowest filling of the orbitals, 2 runs (16 atoms, 6 k-points, spin-polarised, light settings): 45 to 47 s each on 8 vCPUs (Intel Xeon).", "r²SCAN+rVV10 search for the lowest filling of the orbitals, 4 runs (spin-polarised, light settings): from 19 s (8 atoms, 12 k-points) to 65 s (16 atoms, 6 k-points) on 4 vCPUs (Intel Xeon), summing to 2.7 min.", "r²SCAN+rVV10 single point (16 atoms, 40 k-points, spin-polarised): 1.8 min on 8 vCPUs (Intel Xeon).", "r²SCAN+rVV10 single point, 16 runs: from 14 s (8 atoms, 72 k-points, light settings) to 6.4 min (16 atoms, 48 k-points, spin-polarised) on 4 vCPUs (Intel Xeon), summing to 32 min.", "r²SCAN+rVV10 relaxation, 3 runs (8 atoms, spin-polarised): from 2.8 min (140 k-points, 2 steps) to 9.4 min (72 k-points, 8 steps) on 4 vCPUs (Intel Xeon), summing to 19 min.", "r²SCAN+rVV10 relaxation (16 atoms, 75 k-points, spin-polarised, 2 steps): 2.0 min on 16 vCPUs (Intel Xeon).", "r²SCAN+rVV10 single point with band energies (16 atoms, 75 k-points, bands at 88 k-points, spin-polarised): 3.2 min on 16 vCPUs (Intel Xeon).", "r²SCAN+rVV10 single point with band energies, 2 runs (16 atoms, 75 k-points, spin-polarised): 5.3 min (bands at 21 k-points) and 10 min (bands at 15 k-points) on 4 vCPUs (Intel Xeon).", "Together these used 8.3 vCPU-hours."]}}